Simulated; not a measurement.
{"formula": "Li2YNpCl8", "space_group": "P2/m", "property": "effective masses", "method": {"name": "r²SCAN+rVV10 without spin–orbit coupling or phonons, as the bare bands' conductivity masses, averaged over each edge's carriers at 300 K", "program": "The DFT code and BoltzTraP2 26.3.1"}, "notes": ["A carrier's mass is the harmonic mean over directions.", "The distance to the next band is the least at one k-point, among the states within 0.1 eV of the edge.", "A density-of-states mass is that of one band with both spins which would hold as many carriers.", "The moments are held in their order, which a real crystal may have lost at 300 K. Another order, even of nearly the same energy, can halve or double a heavy mass.", "Values are capped at 50 mₑ. A heavier mass is only rough, and the interpolation's noise can make it far too light.", "In reality an actinide's 5f bands are much changed by spin–orbit coupling and by correlation, which are left out, so the figures for any edge that is made of them are only a rough guide.", "Coordinates of k are in the reciprocal axes of the conventional cell.", "The remaining notes are on the crystal's structure and ground state.", "A partly filled 5f shell has several states in r²SCAN, and a calculation can end in one that is up to 0.1 eV per atom above the lowest, with another gap and another ranking of the magnetic orders.", "The ground state's moments on neptunium are the spins alone, without the orbital moments that spin–orbit coupling brings. The real moments on neptunium, and their order, may be quite different, or they may vanish.", "r²SCAN puts the filled 5f levels of neptunium too high and the empty ones too low, so the real gap may be much wider than r²SCAN's, as it was by 1.5 to 2 eV in our tests of three dioxides.", "With spin–orbit coupling a gap in r²SCAN+rVV10 is usually too narrow, so it needn't be nearer the real one than the gap without.", "r²SCAN+rVV10 can choose the wrong magnetic order, or give one to a crystal that really has none."], "caution": "Some of these results are doubtful; see the notes after them.", "structure": {"cell": {"a": 5.999, "b": 8.078, "c": 6.219, "beta": 91.26}, "sites": [["Li", "2i", 0, 0.244, 0], ["Y", "1g", 0.5, 0, 0.5], ["Np", "1h", 0.5, 0.5, 0.5], ["Cl", "2m", 0.2258, 0, 0.1691], ["Cl", "2n", 0.2193, 0.5, 0.1563], ["Cl", "4o", 0.2614, 0.2409, 0.6718]], "relaxed_in": "r²SCAN+rVV10", "starting_structure": "a calculated one from the Alexandria database"}, "values": {"electron_mass_mₑ": 29, "electron_masses_by_direction_mₑ": {"at 19° from [101]": 15, "at 17° from [10−1]": 47, "along b": "over 50"}, "electron_density_of_states_mass_mₑ": 11, "effective_density_of_conduction_states_at_300_K_per_cm3": 9.6e+20, "conduction_bottom_at": "near k = (0.39, 0.5, 0.2)", "distance_to_the_next_conduction_band_of_its_spin_eV": 0.01, "distance_to_the_conduction_bottom_of_the_other_spin_eV": 0.38, "hole_mass_mₑ": 5.4, "hole_masses_by_direction_mₑ": {"along [101]": 1.9, "at 3° from [10−1]": "over 50", "along b": "over 50"}, "hole_density_of_states_mass_mₑ": 6.6, "effective_density_of_valence_states_at_300_K_per_cm3": 4.3e+20, "valence_top_at": "zone-boundary point k = (0, 0.5, 0)", "distance_to_the_next_valence_band_of_its_spin_eV": 0.15, "distance_to_the_valence_top_of_the_other_spin_eV": 2.46}, "ground_state": {"method": "r²SCAN+rVV10", "program": "dft", "energy_above_hull_meV_per_atom": 76, "magnetic_order": "ferromagnetic", "kind_of_order_is_decided_in_this_method": false}, "notes_on_the_results": {"notes": ["Electrons, whose edge lies at a point near k = (0.39, 0.5, 0.2): 15.2 mₑ at 19° from [101], 46.9 at 17° from [10−1] and 58 along b, with a harmonic mean of 28.8. Their density-of-states mass, that of one band with both spins which would hold as many carriers as all their valleys do, is 11.4 mₑ. At the edge's own wavevector, the next band of its spin lies 0.12 eV higher. Among the states within 0.1 eV of the edge, that vertical distance falls to about 0.01 eV. The other spin's edge lies about 0.38 eV higher.", "Holes, whose edge lies at the zone-boundary point k = (0, 0.5, 0): 1.86 mₑ along [101], 74 at 3° from [10−1] and 1000 along b, with a harmonic mean of 5.42. Their density-of-states mass, that of one band with both spins which would hold as many carriers as all their valleys do, is 6.61 mₑ. At the edge's own wavevector, the next band of its spin lies 0.31 eV lower. Among the states within 0.1 eV of the edge, that vertical distance falls to about 0.15 eV. The other spin's edge lies about 2.46 eV lower.", "HSE06 puts the conduction bottom at Γ, so the electrons' masses may differ from these.", "HSE06 puts the valence top at Γ, so the holes' masses may differ from these.", "The gap of these bands, 1.80 eV, is well under HSE06's, 3.17, so their edges may be other states than the real ones, or have other shapes.", "The remaining notes are on the crystal's structure and ground state.", "The magnetic order is undecided, since the lowest states are too close to rank with confidence.", "The magnetic order is in doubt, since the runs that ranked the orders may have filled the orbitals differently."], "on_the_method": {"known_error": "We have no test on magnets or on bands as narrow as its electrons' and holes', whose masses depend strongly on the functional, and whose real carriers often hop as small polarons."}}, "run_times": {"this_property": ["r²SCAN+rVV10 single point with band energies, 7 runs (12 atoms, 144 k-points, spin-polarised): from 66 s (bands at 65 k-points) to 2.2 min (bands at 320 k-points) on 16 vCPUs (Intel Xeon), summing to 12 min.", "BoltzTraP2, band interpolation and Boltzmann transport (12 atoms, 9 bands, 573 irreducible k-points): 6 s on 4 vCPUs (AMD EPYC).", "Together these used 3.1 vCPU-hours."]}}